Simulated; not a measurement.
{"formula": "BaPtBi", "space_group": "P-6m2", "property": "magnetic ground state among collinear orders", "method": {"name": "r²SCAN+rVV10", "program": "dft", "known_error": "On metals with no moment on V to Ni or in an f shell in our tests, it told rightly whether a magnet has a net moment or is an antiferromagnet in 4 of 7, gave moments to 7 of 18 that have no magnetic order, and made weak magnets' moments several times too large. Its competing phases and elements may have used any of our builds. Put on one zero, their energies agreed within 0.13 meV per atom in nine of ten, but about one magnetic run in fifty ended in another state."}, "notes": ["The moments are spins alone, and a site's is that within a sphere whose radius is about 0.4 of its atom's shortest bond.", "A label such as Pt1 counts that element's sites, in the structure's order.", "The values with spin–orbit coupling rest on a further run, with no atom moved and the spins started along c. All the others leave it out."], "caution": "Some of these results are doubtful; see the notes after them.", "structure": {"cell": {"a": 4.702, "c": 14.467}, "sites": [["Ba", "1a", 0, 0, 0], ["Ba", "2g", 0, 0, 0.3327], ["Pt", "1d", "1/3", "2/3", 0.5], ["Pt", "2i", "2/3", "1/3", 0.1689], ["Bi", "1f", "2/3", "1/3", 0.5], ["Bi", "2h", "1/3", "2/3", 0.1629]], "relaxed_in": "r²SCAN+rVV10", "starting_structure": "a calculated one from the Alexandria database"}, "values": {"magnetic_order": "ferromagnetic", "kind_of_order_is_decided_in_this_method": false, "net_moment_μB_per_formula_unit": 0.09, "magnetisation_T": 0.011, "site_moments_μB": {"Pt1": 0.08, "Bi1": 0.04}, "spin_polarisation_at_fermi_level_percent": -20, "with_spin_orbit": {"net_spin_moment_μB_per_formula_unit": 0.05}, "without_it_on_the_same_k_points": {"net_spin_moment_μB_per_formula_unit": 0.09}, "list_of_orders": [{"order": "parallel spins", "energy_meV_per_magnetic_atom": 0}, {"order": "no moments", "energy_meV_per_magnetic_atom": 4.8}]}, "ground_state": {"method": "r²SCAN+rVV10", "program": "dft", "energy_above_hull_meV_per_atom": 15}, "notes_on_the_results": {"notes": ["By their coarse meshes of k-points, the list's energies can be several meV off.", "The polarisation is averaged over about 0.1 eV, and is negative since it favours the minority spin.", "Another structure of this formula, one built by analogy with a form of BaPtSb, in space group P-6m2 too but with its atoms arranged differently, lies 5 meV per atom below the crystal.", "The magnetic order is undecided, since a rougher run with opposed spins, which are slight within the atomic spheres, ended near or below parallel spins and wasn't followed up. The values are for the lowest of the other states. DFT often gives a metal weak moments that the real one lacks, so this one's may not be real.", "No state is clearly lower than this one, of those found from eight collinear starts. The list's distances and energies, per magnetic atom, are from rougher runs with fewer k-points, on the structure relaxed from parallel spins. With the two compared states relaxed and with the full k-points, the best other state lies 5.1 meV per magnetic atom higher. One rougher run, whose opposed spins are slight within the atomic spheres, ended 0.1 meV per magnetic atom below parallel spins, and isn't counted among the other states. So parallel spins may lead by less or not at all. The atoms that count as magnetic here are 1/3 of the Pt."]}}